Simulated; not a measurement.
{"formula": "Ba2RhSbO6", "space_group": "Fm-3m", "property": "electric field gradients and quadrupole couplings", "method": {"name": "r²SCAN", "program": "dft", "known_error": "In our tests on 74 crystals, 83 quadrupole couplings of various elements lay typically 10% from the measured ones, and within 25% four times in five, though small ones can be far off."}, "notes": ["The gradients are for atoms at rest. Vzz is the tensor's principal value of largest size. A coupling is the size of eQVzz/h, for the isotope's tabulated quadrupole moment Q (Stone, IAEA, INDC(NDS)-0833, 2021).", "Spin–orbit coupling is left out, which can move the gradients at and beside Sb. In our tests it moved some heavy elements' by next to nothing, and Bi's in Bi₂Se₃ by over half."], "caution": "The crystal's structure or ground state is in some doubt; see the notes after the results.", "structure": {"cell": {"a": 8.129}, "sites": [["Ba", "8c", 0.25, 0.25, 0.25], ["Rh", "4a", 0, 0, 0], ["Sb", "4b", 0.5, 0.5, 0.5], ["O", "24e", 0.2558, 0, 0]], "relaxed_in": "r²SCAN", "starting_structure": "a calculated one from the Alexandria database"}, "values": {"sites": {"Ba": {"Vzz_1e21_V_per_m2": 0.0}, "Rh": {"Vzz_1e21_V_per_m2": 0.0}, "Sb": {"Vzz_1e21_V_per_m2": 0.0}, "O": {"Vzz_1e21_V_per_m2": 15.1, "asymmetry": 0.0, "Vzz_axis": "along ⟨100⟩ (along its bonds to Rh and Sb)", "isotope": "17O", "quadrupole_coupling_size_MHz": 9.37, "highest_NQR_line_MHz": 2.81}}}, "ground_state": {"method": "r²SCAN", "program": "dft", "energy_above_hull_meV_per_atom": 31, "magnetic_order": "none"}, "notes_on_the_results": {"notes": ["Among the atoms of O, Vzz lies along 3 different directions.", "By Löwdin's projections, O's p orbital along the axis of Vzz holds 1.44 electrons, and the two across it 1.79 each on average. These counts move charge from anions to cations, so they compare only between sites with like neighbours, and to about 0.03 electron. In our tests such counts followed large changes of a gradient, but not always those of about 10%.", "The remaining notes are on the crystal's structure and ground state.", "The ground state's bands, in r²SCAN, touch or overlap only slightly, and that functional can close a real gap.", "Spin–orbit coupling takes the ground state's density of states at the Fermi level from 0.19 to 0.02 per eV per atom."]}, "run_times": {"this_property": ["r²SCAN single point with electric field gradients, 2 runs (10 atoms): 12 s (11×11×11 k-mesh) and 18 s (14×14×14 k-mesh) on 4 vCPUs (AMD EPYC).", "r²SCAN single point (10 atoms, 9×9×9 k-mesh): 10 s on 4 vCPUs (AMD EPYC).", "Together these used 2.7 vCPU-minutes."]}}